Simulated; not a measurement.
{"film": "amorphous InGaZnO₄ of low density (5.53 g/cm³)", "defect": "one F in place of an O", "series": "F atoms in place of O in amorphous InGaZnO₄ of low density (5.53 g/cm³), from site to site", "method": "Plane-wave PAW DFT in our DFT code, at the one k-point (¼, ¼, ¼) and at the film's own fixed lattice. r²SCAN found the structures, with the middle of a smooth cutoff at 330 eV in the searches and then at 540 eV. HSE06, DD-PBE0 and HISS are single points at those structures, at 510 eV. DD-PBE0 has 1/ε∞ = 0.292 of exact exchange, by the film's calculated ε∞, and HISS is a double range-separated hybrid. An even number of electrons was relaxed without spin, and then tested for a lower magnetic state in r²SCAN, but not in the hybrids. \"HSE06, relaxed\" is no single point, but has each structure converged again in HSE06. At each charge DFT relaxed starting structures about the site. Where a first round of those gave a form of the wanted sort, with an even number of electrons, a learned potential proposed more. The lowest form of that sort was taken, which needn't be the lowest in the cell. Where hops were searched, it then settled, step by step, into any lower minimum that it reaches with its charge kept, either over less than 0.2 eV or, if that minimum is no hop away, by a way no higher than its lowest hop. The film wasn't annealed about it. At +1 it's the ion F⁻ at the chosen O's site, or within 2.5 Å of it. At −1, r²SCAN searched for a form that traps two further electrons on metals, of which one lies within 4.2 Å of that site or of the ion. Where there is none, or the level (+1/−1) lies over the conduction edge, it's a shallow donor as far as this search shows, and any such trap is at most metastable. Its starts had the ion at or beside its site, so that form and level are for an ion that has had no time to diffuse away. Parting into a neutral vacancy and a distant ion is often lower, and is estimated apart, where both were calculated. That adds the vacancy's formation energy to that of the added ion that is its cell's lowest in r²SCAN, with no interaction or barrier. Charge 0 wasn't searched, since all three traps of one electron that we tested gave it to the band in a larger cell. A formation energy has the Fermi level at the same method's conduction edge, counts F from ½F₂ and O from ½O₂ at rest, and has Kumagai and Oba's correction for a charge's images. A level (q/q′) is the Fermi level at which those charges' lowest forms tie. Unless they say otherwise, levels are counted from the same method's conduction edge in the perfect cell, with its atoms at rest, so a positive one is in the band. The valence edge is that cell's highest filled level, and a level under it means that the holes would rather be in the band. Two charges' forms may lie at different places, and what is calculated from both then includes the energy of that move. The edges are from a 2×2×2 mesh through Γ. Electrons that spread over more than a quarter of the atoms are the band's, and give no value. Atoms' charges and spins, lengths and harmonic wavenumbers are r²SCAN's, the last with all but the defect's own atoms held. A free energy adds the ideal gases, those atoms' modes and an O₂'s spin states, less the chosen O's three modes for each O of the film that those atoms include or replace, and no other change in the film's vibrations or edges. To see whether the glass itself had relaxed, each of r²SCAN's forms was undone and relaxed, which can miss a gain. A form one hop away wasn't, and may include one. It's the end of a hop that was recorded, and others may end lower. In, Ga and Zn count as bonded to O, F or N within 2.65, 2.35 and 2.5 Å, and to Cl within 0.35 more. Two anions are bonded within 2.1 Å, or 2.3 with Cl. A metal's count of O leaves out an added O₂. Its bond to O is broken or made if it passes that length by 0.15 Å on both sides. Coordinates are in Å from the middle of the defect's anions, or from the O that has most of a lone hole, as are a form's distances to the chosen site and to other forms. The film's change leaves out any atom that is added or taken out, with its bonds.", "film's_making": "The film is modelled by 8 cubic, periodic and stoichiometric cells of 168 atoms, with no surface and no hydrogen of their own. A learned potential cooled each from a melt, at 10 K/ps from 1,900 to 700 K, in a swollen box that it then released, which left it less dense, with wider voids. r²SCAN relaxed the cells to zero pressure, though a cube keeps a shear stress of about 1 GPa, and aged them: it put a vacancy (neutral, and +2) or a proton at each O, or a hydride beside each metal atom, relaxed, undid that and relaxed again, and kept any form that was over 0.04 eV lower with no O–O or metal–metal bond. A wider search can still find lower ones. A sputtered or ALD film isn't made so, and its structure may differ.", "known_errors": "At 30 sites of ten such defects in three compositions, r²SCAN's search was repeated with up to twice the starts and other random shakes. Of their 55 forms, 51 kept their energy within 0.05 eV. The other four differed by 0.3 to 0.5 eV (20 to 35% of r²SCAN's mean gap), two each way, so a search can miss a lower form. The two that fell were among the five traps beside F or Cl, so the level (+1/−1) may well be too high, there by 0.15 eV. In cells four times as large, relaxed again in r²SCAN at the lower cutoff and with no new search, 55 formation energies moved by 0.13 eV, and 39 levels by 0.12 (root mean squares; both about 9% of that gap). Those of charged added O, of two holes and of two trapped electrons moved by up to 0.5. At the same structures, 16 r²SCAN levels differed in VASP by 0.04 eV, and 47 formation energies by 0.08 (root mean squares; 3 and 6% of that gap). From each method's conduction edge, 27 two-electron levels of added O, and of N, F or Cl in an O's place, lay on average 0.60 eV higher in r²SCAN than in the RPA with G₀W₀'s edge, and 0.42 higher in HSE06 (20 and 14% of G₀W₀'s gap). DD-PBE0's and HISS's differed from the RPA's by 2 and 4% of it (root mean squares).", "lab_check": "No energy or level of this defect in an amorphous film was compared with a measurement, so those and their trends with composition are unchecked. In crystals, the enthalpies of making ZnF₂ and GaF₃ from their metals' oxides and F₂, with O₂ given off, were compared with measured ones, at 298 K and with r²SCAN's harmonic modes. HSE06's were 2.5% off (0.05 eV for each F; a root mean square), within our bar of 0.2 eV, r²SCAN's and DD-PBE0's 3%, and HISS's 6%. In crystalline In₂O₃ and ZnO, r²SCAN's search found no form that traps further electrons. That agrees with measured films of In₂O₃ and (Mg,Zn)O, in which F is a shallow donor, though most of their F gives no carrier. HSE06's gap of amorphous InGaZnO₄ is 21% under measured ones, and DD-PBE0's and HISS's are 8 to 9% over.", "cell": {"atoms": "In24 Ga24 Zn24 O96", "side_Å": 13.11, "film's_density_g/cm³": 5.53}, "site": "cell 1, site 145 (In3Ga), an O that was chosen at random, apart from its cell's others", "that_O_in_the_perfect_film": {"its_metals_(and_how_many_O_each_has)": "Ga at 1.90 Å (5 O), In at 2.25 Å (6 O), In at 2.25 Å (6 O), In at 2.32 Å (5 O)", "Bader_charge_e": -1.33, "electron's_potential_energy_over_the_mean_at_O_eV": 0.36, "atoms_within_3.5_Å_of_it_xyz": "O 0.00 0.00 0.00; Ga -1.27 -0.17 -1.40; In 2.16 -0.60 -0.03; In 0.55 2.11 -0.55; In -0.61 -1.97 1.07; O -2.08 -1.54 -0.30; O 1.81 1.56 1.08; O 1.96 0.84 -1.79; O -0.84 1.72 -2.10; O 1.45 -2.25 1.15; O -0.29 -1.01 -2.77; In 0.75 0.86 2.74; O -0.69 -0.71 2.82"}, "cell's_gap_eV": {"r²SCAN": 1.36, "HSE06": 2.53, "DD-PBE0": 3.64, "HISS": 3.42, "HSE06, relaxed": 2.61}, "calculated_static_permittivity_in_the_correction": 11.0, "charges": [{"charge": "+1", "starting_structures": "26", "it_is": "a fluoride ion", "its_anions": [{"atom": "F", "its_metals_(and_how_many_O_each_has)": "Ga at 2.00 Å (4 O), In at 2.33 Å (5 O), In at 2.42 Å (5 O), In at 2.48 Å (4 O)", "Bader_charge_e": -0.82}], "from_the_chosen_site_Å": 0.05, "film's_change": {"furthest_move": "Zn by 0.16 Å"}, "atoms_within_3.5_Å_xyz": "F 0.00 0.00 0.00; Ga -1.33 -0.19 -1.49; In 0.63 2.16 -0.60; In 2.32 -0.66 0.01; O -1.98 -1.47 -0.26; In -0.61 -2.13 1.12; O 1.80 1.42 1.03; O -0.79 1.59 -2.05; O 1.99 0.75 -1.71; O 1.45 -2.23 1.12; O -0.66 -0.77 2.77; O -0.28 -1.10 -2.73; In 0.79 0.81 2.78", "its_own_atoms'_wavenumbers_cm⁻¹": [409, 300, 146], "formation_energy_eV": {"r²SCAN": -1.31, "HSE06": -1.14, "DD-PBE0": -0.71, "HISS": -0.88}, "of_which_the_images'_correction_in_r²SCAN_eV": 0.13, "to_add_for_a_free_energy_eV": {"against": "1 bar of F₂ and 0.2 bar of O₂"}}, {"charge": "−1", "starting_structures": "47, of which 35 shared their charge with a band, or had no bond to hold it and 1 trapped their charge on other atoms", "it_is": "a fluoride ion, with two electrons trapped near it", "its_anions": [{"atom": "F", "its_metals_(and_how_many_O_each_has)": "Ga at 1.86 Å (3 O), In at 2.32 Å (5 O), In at 2.62 Å (3 O)", "Bader_charge_e": -0.81}], "trapped_electrons": {"of_the_highest_filled_level": "In with 3 O has 24% (and gains 0.74 e), Zn with 3 O has 17% (and gains 0.32 e)", "closest_of_those_metals": "In–Zn at 2.61 Å, against 3.20 in the perfect film"}, "from_the_chosen_site_Å": 0.8, "film's_change": {"furthest_move": "O by 2.48 Å", "move_over_0.5_Å": "7 O and 1 Zn", "bonds_broken": "3 In–O, 2 Ga–O and 3 Zn–O", "bonds_made": "3 Ga–O and 3 Zn–O"}, "atoms_within_3.5_Å_xyz": "F 0.00 0.00 0.00; Ga -0.59 -0.25 -1.74; In 1.28 1.85 -0.56; In -0.16 -2.45 0.92; O -0.11 1.50 -2.20; O 2.36 0.86 0.99; O -0.04 -1.23 2.75; O -0.36 3.02 0.19; O 2.52 0.32 -1.69; In 1.38 0.32 2.78; O 0.35 -1.45 -2.76; In 2.95 -1.13 -0.08; O -2.30 -0.14 -2.29; O -2.74 0.55 1.82; In -1.56 2.32 1.84; Zn -2.67 -2.01 0.40; O 1.94 -2.56 1.03; O 0.10 1.88 2.94", "its_own_atoms'_wavenumbers_cm⁻¹": [451, 278, 134], "trapped_electrons'_Kohn–Sham_level_from_the_conduction_edge_eV": {"r²SCAN": -0.67, "HSE06": -1.3, "DD-PBE0": -2.27, "HISS": -1.8}, "formation_energy_eV": {"r²SCAN": 1.05, "HSE06": 0.71, "DD-PBE0": 0.24, "HISS": 0.4}, "of_which_the_images'_correction_in_r²SCAN_eV": 0.03, "to_add_for_a_free_energy_eV": {"against": "1 bar of F₂ and 0.2 bar of O₂"}}], "between_the_charges'_forms_in_r²SCAN_Å": {"+1 and −1": 0.8}, "levels_from_the_conduction_edge_eV": {"(+1/−1)": {"r²SCAN": 1.18, "HSE06": 0.92, "DD-PBE0": 0.47, "HISS": 0.64}}, "stablest_of_these_charges_at_the_conduction_edge,_before_any_hop": {"r²SCAN": "+1", "HSE06": "+1", "DD-PBE0": "+1", "HISS": "+1"}, "those_methods_agree_on_it": true, "formation_energy_of_this_site's_bare_vacancy,_before_any_settling_elsewhere,_by_charge_eV": {"+2": {"r²SCAN": 2.48, "HSE06": 2.61, "DD-PBE0": 3.59, "HISS": 3.6, "HSE06, relaxed": 2.65}, "0": {"r²SCAN": 2.42, "HSE06": 2.06, "DD-PBE0": 2.08, "HISS": 2.25, "HSE06, relaxed": 2.06}}, "energy_of_filling_it_from_½F₂,_with_electrons_at_the_conduction_edge_eV": {"from charge 0 to +1": {"r²SCAN": -3.73, "HSE06": -3.19, "DD-PBE0": -2.79, "HISS": -3.14}, "from charge +2 to +1": {"r²SCAN": -3.79, "HSE06": -3.75, "DD-PBE0": -4.3, "HISS": -4.48}}, "if_it_parts_into_that_vacancy_and_a_distant_ion": {"added_ions_compared_in_this_cell": 2, "formation_energy_of_the_lowest_at_−1_eV": {"r²SCAN": -3.83, "HSE06": -3.88, "DD-PBE0": -4.43, "HISS": -4.7, "HSE06, relaxed": -3.89}, "its_sum_with_the_neutral_vacancy's_eV": {"r²SCAN": -1.42, "HSE06": -1.82, "DD-PBE0": -2.36, "HISS": -2.44, "HSE06, relaxed": -1.83}, "that_sum_over_the_searched_form_at_−1_eV": {"r²SCAN": -2.46, "HSE06": -2.54, "DD-PBE0": -2.59, "HISS": -2.85}, "level_(+1/−1)_with_that_sum,_from_the_conduction_edge_eV": {"r²SCAN": -0.05, "HSE06": -0.34, "DD-PBE0": -0.82, "HISS": -0.78}}, "notes": ["At charge +1, relaxing in HSE06 led to another structure, with a move of 0.8 Å, so that has no value.", "At charge −1, relaxing in HSE06 led to another structure, with a move of 0.7 Å, so that has no value.", "At charge −1, the film doesn't go back once the defect is undone, but in r²SCAN stays 0.08 eV over where it began.", "At charge −1, r²SCAN's search also reached a form that is 0.63 eV lower, but isn't counted, as it traps its charge on other atoms.", "In r²SCAN, HSE06, DD-PBE0 and HISS it's a shallow donor here, unless the ion can leave its site behind, and this form at −1 is at most metastable."], "note_on_the_runs": "A run of rough relaxations has up to four, with the time of all and the steps of the longest.", "run_times": ["rough r²SCAN relaxations of a search, in our DFT code, 30 runs (168 atoms): 67 to 4,311 s each on 4 vCPUs (AMD EPYC, Intel Xeon).", "relaxations with a learned potential, and not DFT (168 atoms): 6 s on one shared H100.", "r²SCAN relaxation and single point, in our DFT code, 3 runs (168 atoms): 187 to 749 s each on 8 vCPUs (AMD EPYC, Intel Xeon).", "single points in HSE06, DD-PBE0, HISS, with the search for lower states, in our DFT code, 2 runs (168 atoms): 52 to 63 s each on one H100.", "HSE06 relaxation and single point, in our DFT code, 2 runs (168 atoms): 24 to 27 s each on one H100.", "r²SCAN force constants by finite differences, in our DFT code, 3 runs (168 atoms): 167 to 1,252 s each on 8 vCPUs (AMD EPYC, Intel Xeon).", "the molecule F₂ in each method, with its modes, in our DFT code (2 atoms): 455 s on 8 vCPUs (Intel Xeon).", "the molecule O₂ in each method, in our DFT code (2 atoms): 229 s on 8 vCPUs (AMD EPYC).", "rough r²SCAN relaxations of a search, in our DFT code (168 atoms): 42 s on 8 vCPUs (AMD EPYC).", "r²SCAN relaxation and single point, in our DFT code (168 atoms): 12 s on one H200.", "single points in HSE06, DD-PBE0, HISS, with the search for lower states, in our DFT code (168 atoms): 39 s on one H200.", "HSE06 relaxation and single point, in our DFT code (168 atoms): 20 s on one H200.", "single points in r²SCAN, HSE06, DD-PBE0, HISS, with the search for lower states, in our DFT code (168 atoms): 120 s on one H200.", "single points in HSE06, with the search for lower states, in our DFT code (168 atoms): 39 s on one H200."]}